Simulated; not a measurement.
{"formula": "LiTa3O8", "space_group": "Pmma", "property": "orbital make-up of the electronic states", "method": {"name": "r²SCAN, with Löwdin's projections of the states", "program": "our DFT code", "known_error": "In our tests on 61 crystals, our DFT code and VASP agreed within 0.05 eV on a centre and 1 point on a share nine times in ten, but another choice of orbitals often changes a share by 10 to 60% of itself, and typically moves a centre by 0.1 eV, or by 0.3 for an early metal's d and 0.7 for a metal's p."}, "notes": ["Our DFT code projects the states on free atoms' orbitals, made orthogonal by Löwdin's method, and our own script averages over energy, so counts and shares are approximate.", "A shell's centre is the mean energy of the middle 80% of its filled states, over all its element's atoms, and its marks are the means around their 10% and 90% points. Its count includes its share of the bonds, so a formally empty shell has one too.", "What a shell has below the lowest energy that is counted, as in the 2s bands of N, O and F, is left out, so its count can be short.", "Energies are from the valence-band top, and states are counted down to −12 eV. A shell may have gaps between its marks, so its centre is a mean and needn't be a level. Weight in a distant band can pull a mark far out, and the centre too.", "The shares of the highest filled and the lowest empty state are means over any states that are degenerate with them. Those within 0.3 eV can differ, since a flatter band nearby can outweigh that state.", "The rest of the states lies in shells that aren't named, such as most elements' outer s, or in no orbital, as between the atoms. Most metals' empty p shells aren't projected on, so their neighbours' counts and shares take in part of that weight.", "These states are calculated without spin–orbit coupling, which would split Ta 5d.", "The remaining notes are on the crystal's structure and ground state.", "The gap in r²SCAN is typically 20 to 30% too narrow, by our tests."], "structure": {"cell": {"a": 16.938, "b": 3.885, "c": 8.964}, "sites": [["Li", "4i", 0.1359, 0, 0.1539], ["Ta", "2f", 0.25, 0.5, 0.0427], ["Ta", "2f", 0.25, 0.5, 0.6792], ["Ta", "4j", 0.0588, 0.5, 0.813], ["Ta", "4j", 0.1308, 0.5, 0.3971], ["O", "2b", 0, 0.5, 0], ["O", "2e", 0.25, 0, 0.0612], ["O", "2e", 0.25, 0, 0.6817], ["O", "2f", 0.25, 0.5, 0.4486], ["O", "4i", 0.0649, 0, 0.8271], ["O", "4i", 0.1343, 0, 0.373], ["O", "4j", 0.0227, 0.5, 0.3328], ["O", "4j", 0.1304, 0.5, 0.6128], ["O", "4j", 0.1605, 0.5, 0.1758], ["O", "4j", 0.1768, 0.5, 0.8676]], "relaxed_in": "r²SCAN", "starting_structure": "a calculated one from the Alexandria database"}, "values": {"filled_shells": {"Ta 5d": {"electrons_per_atom": 2.3, "centre_eV": -4.09, "lower_mark_eV": -5.8, "upper_mark_eV": -2.0}, "O 2p": {"electrons_per_atom": 4.9, "centre_eV": -2.73, "lower_mark_eV": -5.3, "upper_mark_eV": -0.8}}, "shares_within_0.3_eV_of_the_valence_band_top_percent": {"O 2p": 99, "Ta 5d": 1, "the rest": 1}, "shares_within_0.3_eV_of_the_conduction_band_bottom_percent": {"Ta 5d": 94, "O 2p": 5, "the rest": 1}, "shares_of_the_highest_filled_state_percent": {"O 2p": 98, "Ta 5d": 1, "the rest": 1}, "shares_of_the_lowest_empty_state_percent": {"Ta 5d": 95, "O 2p": 4, "the rest": 1}}, "ground_state": {"method": "r²SCAN", "program": "our DFT code", "energy_above_hull_meV_per_atom": 33, "magnetic_order": "none"}, "notes_on_the_results": {"notes": ["The remaining notes are on the crystal's structure and ground state.", "The crystal lies 33 meV per atom above another structure of this formula, one from the Materials Project in space group C2/c."]}, "run_times": {"this_property": ["Our DFT code, r²SCAN single point with density of states (48 atoms, 63 k-points, 392-point k-mesh for the density of states): 2.0 min on 16 vCPUs (AMD EPYC)."]}}